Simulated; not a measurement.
{"formula": "Ba2LuO4", "space_group": "I4/mmm", "property": "magnetic ground state among collinear orders", "method": {"name": "r²SCAN", "program": "dft", "known_error": "On oxides and halides that come out as metals without a U in our tests, it told rightly whether a magnet has a net moment or is an antiferromagnet in 25 of 44, and gave moments to 32 of 38 that have no magnetic order. Its competing phases and elements may have used one too. Put on one zero, their energies agreed within 0.13 meV per atom in nine of ten, but about one magnetic run in fifty ended in another state."}, "notes": ["The moments are spins alone, and a site's is that within a sphere whose radius is about 0.4 of its atom's shortest bond.", "A label such as O1 counts that element's sites, in the structure's order.", "Without a U, r²SCAN can turn an insulating oxide or halide with moments into a metal.", "r²SCAN can give a metal moments that are too large, or that the real one lacks, and can choose the wrong order."], "caution": "Some of these results are doubtful; see the notes after them.", "structure": {"cell": {"a": 4.283, "c": 13.367}, "sites": [["Ba", "4e", 0, 0, 0.356], ["Lu", "2a", 0, 0, 0], ["O", "4c", 0, 0.5, 0], ["O", "4e", 0, 0, 0.1633]], "relaxed_in": "r²SCAN", "starting_structure": "a calculated one from the Alexandria database"}, "values": {"magnetic_order": "ferromagnetic", "kind_of_order_is_decided_in_this_method": true, "net_moment_μB_per_formula_unit": 1.0, "magnetisation_T": 0.095, "site_moments_μB": {"Lu": 0.13, "O1": 0.18, "O2": 0.26}, "spin_polarisation_at_fermi_level_percent": -96, "whole_band_gap_of_the_insulating_spin_eV": 4.02, "list_of_orders": [{"order": "parallel spins", "energy_meV_per_magnetic_atom": 0}, {"order": "spins opposed in all of the O2–O2 pairs at 3.81 Å (0.3 μB on only half of the O)", "energy_meV_per_magnetic_atom": 7.4}, {"order": "spins opposed in half of the O2–O2 pairs at 3.81 Å (0.2 μB on only half of the O)", "energy_meV_per_magnetic_atom": 18.9}, {"order": "no moments", "energy_meV_per_magnetic_atom": 67}]}, "ground_state": {"method": "r²SCAN", "program": "dft", "energy_above_hull_meV_per_atom": 48}, "notes_on_the_results": {"notes": ["By their coarse meshes of k-points, the list's energies can be several meV off.", "The polarisation is averaged over about 0.1 eV, and is negative since it favours the minority spin.", "The pairs that O bridges at over 140° are Lu–O–Lu at 4.28 Å (180°).", "This is the lowest state found from 13 collinear starts. The list's distances and energies, per Lu, are from rougher runs with fewer k-points, on the structure relaxed from parallel spins. With the full k-points, and relaxed only where that promised a gain, the best other state lies 6.9 meV per Lu higher.", "It is a half-metal, with its gap in the majority spin."]}}